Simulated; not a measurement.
{"formula": "CaRh2As2", "space_group": "P4/nmm", "property": "orbital make-up of the electronic states", "method": {"name": "r²SCAN, with Löwdin's projections of the states", "program": "our DFT code", "known_error": "In our tests on 61 crystals, our DFT code and VASP agreed within 0.05 eV on a centre and 1 point on a share nine times in ten, but another choice of orbitals often changes a share by 10 to 60% of itself, and typically moves a centre by 0.1 eV, or by 0.3 for an early metal's d and 0.7 for a metal's p."}, "notes": ["Our DFT code projects the states on free atoms' orbitals, made orthogonal by Löwdin's method, and our own script averages over energy, so counts and shares are approximate.", "A shell's centre is the mean energy of the middle 80% of its filled states, over all its element's atoms, and its marks are the means around their 10% and 90% points. Its count includes its share of the bonds, so a formally empty shell has one too.", "Energies are from the Fermi level, and states are counted down to −12 eV, or −17 for As 4s and As 4p. A shell may have gaps between its marks, so its centre is a mean and needn't be a level. Weight in a distant band can pull a mark far out, and the centre too.", "Densities of states are of both spins, and are converged to about 5%, except beside narrow peaks and in dips. Those at the Fermi level are averaged over about 0.1 eV, so beside a steep edge they take in its tail.", "The rest of the states lies in shells that aren't named, such as most elements' outer s, or in no orbital, as between the atoms. Most metals' empty p shells aren't projected on, so their neighbours' counts and shares take in part of that weight.", "The empty d shell of Ca is projected on for the shares, and not for the counts.", "The d shell of Ca is wide enough to take in part of the neighbours' states, so its weight at the Fermi level can be too high."], "structure": {"origin_choice": 2, "cell": {"a": 4.233, "c": 9.987}, "sites": [["Ca", "2c", 0.25, 0.25, 0.257], ["Rh", "2a", 0.75, 0.25, 0], ["Rh", "2c", 0.25, 0.25, 0.6227], ["As", "2b", 0.75, 0.25, 0.5], ["As", "2c", 0.25, 0.25, 0.8651]], "relaxed_in": "r²SCAN", "starting_structure": "a calculated one from the Alexandria database"}, "values": {"filled_shells": {"Rh 4d": {"electrons_per_atom": 8.4, "centre_eV": -2.98, "lower_mark_eV": -5.3, "upper_mark_eV": -1.2}, "As 4s": {"electrons_per_atom": 1.6, "centre_eV": -12.0, "lower_mark_eV": -13.1, "upper_mark_eV": -6.5}, "As 4p": {"electrons_per_atom": 3.7, "centre_eV": -4.35, "lower_mark_eV": -6.3, "upper_mark_eV": -0.9}}, "states_at_the_fermi_level_per_eV_per_atom": 0.52, "mean_states_per_eV_per_atom_in_ranges_from_the_fermi_level": {"−1.5 to 0 eV": 0.54, "−0.3 to 0 eV": 0.49, "0 to 0.3 eV": 0.59, "0 to 1.5 eV": 0.43}, "shares_at_the_fermi_level_percent": {"Rh 4d": 51, "As 4p": 28, "Ca 3d": 11, "As 4s": 5, "the rest": 5}, "states_at_the_fermi_level_per_eV_per_atom_of_its_element": {"Ca 3d": 0.29, "Rh 4d": 0.66, "As 4s": 0.062, "As 4p": 0.36}}, "ground_state": {"method": "r²SCAN", "program": "our DFT code", "energy_above_hull_meV_per_atom": 41, "magnetic_order": "none"}, "notes_on_the_results": {"notes": ["Within 1.5 eV of the Fermi level the density of states, per eV and atom and averaged over about 0.1 eV, is highest (0.75) at the lower end of that range. Within 1.5 eV of the Fermi level it is lowest (0.24) at +1.00 eV."]}, "run_times": {"this_property": ["Our DFT code, r²SCAN single point with density of states, 2 runs (10 atoms, 324 k-points, 1,792-point k-mesh for the density of states): 17 to 20 s each on 16 vCPUs (AMD EPYC).", "Of these, the runs added for the analysis of the shells (methods run: r²SCAN) used 5.3 vCPU-minutes.", "Of these, the runs added for the analysis of the Fermi level (methods run: r²SCAN) used 4.5 vCPU-minutes.", "A calculation may also rest on runs that weren't added for it."]}}